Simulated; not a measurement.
{"formula": "Fe4GeO8", "space_group": "C2/m", "property": "effective masses", "method": {"name": "r²SCAN+U without spin–orbit coupling or phonons, as the bare bands' conductivity masses, averaged over each edge's carriers at 300 K", "program": "The DFT code and BoltzTraP2 26.3.1"}, "notes": ["A carrier's mass is the harmonic mean over directions.", "The distance to the next band is the least at one k-point, among the states within 0.1 eV of the edge.", "The masses are averaged over magnetic domains.", "The moments are held in their order, which a real crystal may have lost at 300 K. Another order, even of nearly the same energy, can halve or double a heavy mass.", "These masses can depend strongly on the U, and with the same U two codes differed by a quarter in one of our tests. Real carriers in such a crystal may hop as small polarons, which are left out.", "The remaining notes are on the crystal's structure and ground state.", "A non-collinear magnetic order, of which none was calculated, may be lower.", "In our tests on oxides, the gap in r²SCAN with a U missed measured ones by 0.5 eV on average, and was about as often too wide as too narrow.", "r²SCAN+U can choose the wrong magnetic order, or give one to a crystal that really has none."], "caution": "Some of these results are doubtful; see the notes after them.", "values": {"electron_mass_mₑ": 14, "electron_masses_by_direction_mₑ": {"at 7° from a": 11, "along b": 15, "at 7° from the normal to the ab plane": 17}, "electron_density_of_states_mass_mₑ": 13, "effective_density_of_conduction_states_at_300_K_per_cm3": 1.2e+21, "distance_to_the_next_conduction_band_of_its_spin_eV": 0.0, "hole_mass_mₑ": 5.6, "hole_masses_by_direction_mₑ": {"at 8° from the normal to the ab plane": 3.6, "along b": 4.5, "at 8° from a": 29}, "hole_density_of_states_mass_mₑ": 9.5, "effective_density_of_valence_states_at_300_K_per_cm3": 7.3e+20, "distance_to_the_next_valence_band_of_its_spin_eV": 0.0}, "structure": {"cell": {"a": 12.534, "b": 3.031, "c": 9.564, "beta": 125.32}, "sites": [["Fe", "4i", 0.2441, 0, 0.6411], ["Fe", "4i", 0.463, 0, 0.2842], ["Ge", "2a", 0, 0, 0], ["O", "4i", 0.1096, 0, 0.6922], ["O", "4i", 0.1587, 0, 0.2109], ["O", "4i", 0.354, 0, 0.5402], ["O", "4i", 0.4445, 0, 0.0735]], "relaxed_in": "r²SCAN+U (U = 2.5 eV on Fe)", "starting_structure": "a calculated one from the Open Quantum Materials Database"}, "ground_state": {"method": "r²SCAN+U", "program": "dft", "energy_above_hull_meV_per_atom": 58, "magnetic_order": "antiferromagnetic"}, "notes_on_the_results": {"notes": ["The magnetic cell is twice as large as the crystal's primitive cell. That folds the bands, so the next band can be the same one, brought from another wavevector.", "The remaining notes are on the crystal's structure and ground state.", "In its magnetic order, a distortion strains the crystal by up to 0.3% and shifts atoms by up to 0.03 Å, which is averaged out in the structure that is given."], "on_the_method": {"known_error": "We have no test on magnets or on bands as narrow as its electrons' and holes', whose masses depend strongly on the functional and the U, and whose real carriers often hop as small polarons."}}, "run_times": {"this_property": ["r²SCAN+U single point with band energies, 6 runs (26 atoms, 120 k-points, spin-polarised): from 18 s (bands at 1 k-point) to 2.0 min (bands at 320 k-points) on 16 vCPUs (AMD EPYC), summing to 7.0 min.", "BoltzTraP2, band interpolation and Boltzmann transport (26 atoms, 26 bands, 511 irreducible k-points): 14 s on 4 vCPUs (Intel Xeon).", "Together these used 1.9 vCPU-hours."]}}